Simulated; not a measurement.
{"material": "amorphous AlPO₄ on monolayer MoS₂", "family": "amorphous insulators on monolayer channels", "design": {"channel": "MoS2", "host": "P", "guest": "Al", "share": 0.5, "nitrogen": 0}, "what": "one periodic stack of amorphous AlPO₄ and monolayer MoS₂, with two interfaces", "formula": "Al21Mo12H8O88P21S24", "method": "A stack is periodic, with one perfect trigonal prismatic sheet of 12 formula units between the two faces of a film of the insulator. The film was melted and quenched alone by the learned potential PET-MAD, with every mass set to 25 u, and four hydrogens on each face, which extra anions balance (two H₂O in an oxide). Restraints kept it within 21 Å, the anions apart, and each hydrogen on an anion near its face. That potential, with D3's dispersion, laid the sheet on the film and set the stack's height. Then r²SCAN+rVV10 relaxed its atoms for up to about eight steps at Γ, and r²SCAN at one other k-point lined up the sheet and the film's middle by the potentials at their atoms. The insulator's edges are medians over 6 cells of the glass alone, which PET-MAD quenched and r²SCAN relaxed. They are from PBE0 with 1/ε∞ of exact exchange, in one snapshot of PET-MAD's zero-point and 300 K vibrations. The sheet is cut from the 2H crystal, as r²SCAN+rVV10 relaxes that. Its edges are the free sheet's in HSE06, each moved as spin–orbit coupling moves r²SCAN's. The code is our DFT code, but for the crystal, the spin–orbit shifts and the glass's ε∞, which are VASP's.", "check_against_measurements": {"summary": "This method failed its check, against 20 barriers for holes by photoemission on MoS₂ and WS₂ of one or more layers. A change of insulator was 1.31 eV off (root mean square), where 0.5 was allowed and predicting no change gives 1.28. The values were 1.0 eV off, and the worst, one each of TiO₂ and ZnO, 2.5 eV. Three changes of channel on silica were 0.95 eV off, against 0.57. Six conduction edges by internal photoemission were from 0.4 eV too low to 1.4 eV too high. These figures are from before hydrogen was tethered to the anions in the melt. The channel's gap, which the barrier for electrons subtracts, is unchecked, as are the density, the permittivity and the bonds.", "properties": {}}, "caveats": ["The barriers rest on the dipoles of the film's faces, which the potential and the assumed amount of hydrogen set, and the standard errors leave that out. The potential feels no long-range field, and nothing keeps a film unpolarised. So a stack's barriers are for the film's middle, between faces whose own can differ by 2 eV. An insulator that is grown on a sheet may meet it quite differently, and its screening of the sheet's gap isn't included.", "A stack has a gap if r²SCAN gives it over 0.3 eV at its one k-point. The others are averaged in, and the mean is unsound if they are the majority.", "By our own rule, a cell is partly crystallised if its cations' strongest Bragg peak is over half a perfect crystal's. Glassy ones have 0.15 to 0.4 of it, and some lie between.", "The hybrid's gaps of these glasses can miss those of real films by about 2 eV either way. Silica's is 9.9 eV against a measured 8.9 (Afanas'ev and Stesmans, 2000).", "The quick quench leaves defects in some films, such as molecules of water, or silicon with under four anions."], "against_photoemission": "This very pair wasn't compared. In the check's Al₂O₃ on monolayer MoS₂, the insulator's conduction edge over the channel's valence edge is 0.31 eV above one group's measured value, and the barrier for holes is 0.61 eV below one group's measured value. In the check's Al₂O₃ on multilayer MoS₂, the barrier for holes is within 0.1 eV of the median of 2 series of measurements (whose values span 0.0 eV). In the check's Al₀.₅₇Hf₀.₄₃O₁.₇₂ on multilayer MoS₂, the barrier for holes is 0.18 eV below one group's measured value. In the check's Al₀.₇₁Hf₀.₂₉O₁.₆₅ on multilayer MoS₂, the barrier for holes is 0.25 eV below one group's measured value. This design may miss by another amount.", "this_stack": {"electron_barrier_ev": 2.869, "hole_barrier_ev": 4.105, "r2scan_gap_at_one_k_point_ev": 2.138}, "mean_of_all_stacks": {"electron_barrier_ev": 3.181, "hole_barrier_ev": 3.795, "percent_with_a_gap": 75.0}, "partly_crystallised": false, "strongest_bragg_peak_of_the_cations": 0.246, "closest_pair_across_without_hydrogen": {"atoms": "S–O", "angstrom": 2.86}, "hydrogens_on_no_anion": 0, "oxygens_with_two_or_more_hydrogens": 2, "quench_ps": 14.7, "structure_from_learned_potential": {"lattice_angstrom": [[11.0, 0.0, 0.0], [-5.5, 9.526, 0.0], [0.0, 0.0, 26.875]], "sites_fractional": [["Mo", 0.1567, 0.6566, 0.0639], ["S", 0.8224, 0.3211, 0.0063], ["S", 0.8222, 0.3224, 0.1213], ["Mo", 0.3219, 0.9882, 0.064], ["S", 0.991, 0.6571, 0.0062], ["S", 0.9897, 0.6565, 0.1217], ["Mo", 0.1561, 0.1553, 0.0632], ["S", 0.823, 0.8219, 0.0057], ["S", 0.8225, 0.8226, 0.1214], ["Mo", 0.3232, 0.4894, 0.0635], ["S", 0.9895, 0.1557, 0.0054], ["S", 0.9905, 0.1552, 0.1211], ["Mo", 0.489, 0.8221, 0.0635], ["S", 0.1561, 0.4897, 0.0059], ["S", 0.1569, 0.4892, 0.1212], ["Mo", 0.4889, 0.322, 0.0636], ["S", 0.1561, 0.9883, 0.0057], ["S", 0.1557, 0.9898, 0.1215], ["Mo", 0.6558, 0.656, 0.0635], ["S", 0.3231, 0.3228, 0.0056], ["S", 0.3221, 0.3222, 0.1212], ["Mo", 0.8229, 0.9888, 0.0635], ["S", 0.4896, 0.6559, 0.0057], ["S", 0.4897, 0.6563, 0.1212], ["Mo", 0.6551, 0.1547, 0.0639], ["S", 0.3225, 0.8226, 0.0059], ["S", 0.3234, 0.8229, 0.1216], ["Mo", 0.8235, 0.4896, 0.0636], ["S", 0.4877, 0.154, 0.0063], ["S", 0.4888, 0.1557, 0.1218], ["Mo", 0.9898, 0.8225, 0.0638], ["S", 0.6562, 0.4893, 0.0059], ["S", 0.6561, 0.4896, 0.1214], ["Mo", 0.9896, 0.3217, 0.0637], ["S", 0.6555, 0.9888, 0.0057], ["S", 0.6559, 0.9887, 0.1216], ["O", 0.9314, 0.4988, 0.4376], ["O", 0.8301, 0.7594, 0.7321], ["P", 0.8857, 0.2933, 0.2488], ["P", 0.9372, 0.4641, 0.8627], ["O", 0.9716, 0.7081, 0.5689], ["Al", 0.3118, 0.1999, 0.2985], ["Al", 0.5563, 0.3829, 0.4903], ["O", 0.9868, 0.0783, 0.3174], ["O", 0.6624, 0.6069, 0.7917], ["Al", 0.8127, 0.0803, 0.5532], ["O", 0.5311, 0.256, 0.6812], ["O", 0.7945, 0.0947, 0.8518], ["O", 0.0585, 0.4446, 0.5357], ["O", 0.732, 0.56, 0.2688], ["O", 0.9772, 0.2958, 0.2978], ["Al", 0.8123, 0.6582, 0.3328], ["O", 0.7634, 0.305, 0.2692], ["P", 0.3755, 0.1919, 0.6677], ["O", 0.3143, 0.5378, 0.6855], ["O", 0.7603, 0.728, 0.6206], ["P", 0.7035, 0.9963, 0.8105], ["P", 0.4383, 0.9857, 0.816], ["O", 0.1121, 0.2979, 0.369], ["O", 0.4346, 0.6683, 0.762], ["O", 0.6213, 0.6101, 0.3522], ["O", 0.1627, 0.0334, 0.2746], ["O", 0.3157, 0.2814, 0.6899], ["O", 0.2102, 0.2897, 0.2867], ["P", 0.4039, 0.6802, 0.7085], ["O", 0.6129, 0.9872, 0.3703], ["O", 0.9683, 0.3488, 0.8704], ["P", 0.7058, 0.4082, 0.8824], ["P", 0.1967, 0.5818, 0.5291], ["O", 0.7336, 0.9174, 0.5854], ["O", 0.5506, 0.051, 0.4545], ["O", 0.7603, 0.5034, 0.7292], ["O", 0.7105, 0.5624, 0.5167], ["O", 0.0493, 0.6032, 0.8459], ["P", 0.0904, 0.6039, 0.4323], ["O", 0.9892, 0.4472, 0.2277], ["P", 0.0611, 0.1262, 0.4772], ["O", 0.8521, 0.4839, 0.9111], ["O", 0.7846, 0.4019, 0.8329], ["O", 0.2034, 0.3579, 0.6028], ["O", 0.3014, 0.1886, 0.3649], ["O", 0.741, 0.4646, 0.6201], ["O", 0.1434, 0.0839, 0.5163], ["O", 0.451, 0.1, 0.5298], ["Al", 0.1417, 0.7677, 0.5928], ["O", 0.4327, 0.2422, 0.4449], ["O", 0.76, 0.4684, 0.3457], ["O", 0.6631, 0.3, 0.4928], ["O", 0.469, 0.3562, 0.8133], ["P", 0.7132, 0.6095, 0.7369], ["P", 0.5482, 0.5011, 0.8303], ["P", 0.3494, 0.129, 0.4073], ["Al", 0.7091, 0.3857, 0.6767], ["O", 0.7087, 0.2417, 0.3974], ["O", 0.1188, 0.7445, 0.6571], ["O", 0.4781, 0.5788, 0.8502], ["O", 0.4846, 0.2795, 0.2825], ["O", 0.6162, 0.8536, 0.8344], ["O", 0.6322, 0.6903, 0.4435], ["Al", 0.2252, 0.3613, 0.6691], ["O", 0.0666, 0.5529, 0.7214], ["O", 0.8368, 0.3348, 0.6957], ["O", 0.1646, 0.6584, 0.486], ["O", 0.5943, 0.0459, 0.7915], ["O", 0.3569, 0.0402, 0.7876], ["O", 0.315, 0.7581, 0.7061], ["O", 0.1583, 0.2846, 0.4669], ["Al", 0.5822, 0.6494, 0.6456], ["P", 0.9926, 0.4111, 0.6867], ["Al", 0.3129, 0.1262, 0.5498], ["O", 0.0681, 0.0162, 0.7524], ["O", 0.46, 0.0309, 0.8708], ["O", 0.3694, 0.8283, 0.8144], ["O", 0.313, 0.5474, 0.5196], ["Al", 0.6627, 0.3819, 0.2905], ["P", 0.0337, 0.9593, 0.3092], ["O", 0.9934, 0.6643, 0.3064], ["Al", 0.0383, 0.8877, 0.5395], ["O", 0.0613, 0.323, 0.6988], ["O", 0.8616, 0.9568, 0.6687], ["O", 0.5913, 0.5701, 0.7013], ["O", 0.2054, 0.9323, 0.5646], ["P", 0.1543, 0.7143, 0.7077], ["O", 0.7868, 0.9932, 0.7658], ["O", 0.2399, 0.9982, 0.4332], ["Al", 0.7896, 0.6825, 0.4614], ["O", 0.025, 0.0357, 0.4319], ["Al", 0.2221, 0.403, 0.4165], ["O", 0.675, 0.0993, 0.5329], ["Al", 0.2058, 0.9871, 0.7481], ["O", 0.4531, 0.0906, 0.3776], ["Al", 0.0401, 0.3518, 0.5904], ["Al", 0.3564, 0.4397, 0.5613], ["O", 0.5311, 0.7646, 0.6753], ["P", 0.0769, 0.2425, 0.3169], ["O", 0.1356, 0.7984, 0.7474], ["Al", 0.7898, 0.5949, 0.5778], ["Al", 0.0491, 0.8703, 0.4183], ["O", 0.4881, 0.5454, 0.5995], ["O", 0.1679, 0.5305, 0.413], ["O", 0.9006, 0.195, 0.5989], ["P", 0.5682, 0.5735, 0.4046], ["O", 0.8599, 0.1773, 0.2157], ["O", 0.1174, 0.7352, 0.4072], ["O", 0.0344, 0.4697, 0.6345], ["O", 0.597, 0.2756, 0.9037], ["O", 0.0865, 0.9309, 0.3561], ["O", 0.2937, 0.0454, 0.6907], ["O", 0.6584, 0.5196, 0.8751], ["O", 0.638, 0.4791, 0.4294], ["O", 0.8975, 0.8299, 0.294], ["O", 0.96, 0.8123, 0.4821], ["O", 0.9718, 0.9471, 0.5885], ["O", 0.2813, 0.6187, 0.8665], ["O", 0.4085, 0.4858, 0.4094], ["Al", 0.7657, 0.4185, 0.406], ["O", 0.3513, 0.1845, 0.612], ["P", 0.5864, 0.1409, 0.5036], ["P", 0.8366, 0.8951, 0.6169], ["O", 0.4067, 0.3292, 0.5302], ["O", 0.869, 0.7169, 0.3986], ["Al", 0.8988, 0.944, 0.7327], ["P", 0.5896, 0.0885, 0.3966], ["O", 0.2338, 0.6831, 0.5728], ["O", 0.9281, 0.1026, 0.504], ["Al", 0.4398, 0.7115, 0.8264], ["H", 0.0512, 0.4469, 0.202], ["H", 0.9862, 0.6614, 0.2706], ["H", 0.6843, 0.591, 0.2468], ["H", 0.0018, 0.5841, 0.3154], ["H", 0.1914, 0.6208, 0.8581], ["H", 0.8666, 0.1991, 0.8532], ["H", 0.5127, 0.1334, 0.8807], ["H", 0.2569, 0.5266, 0.8784]]}, "structure_after_r2scan": {"lattice_angstrom": [[11.0, 0.0, 0.0], [-5.5, 9.526, 0.0], [0.0, 0.0, 26.875]], "sites_fractional": [["Mo", 0.1452, 0.6427, 0.0692], ["S", 0.8111, 0.3079, 0.0106], ["S", 0.811, 0.3096, 0.1263], ["Mo", 0.3116, 0.9753, 0.0693], ["S", 0.9796, 0.6432, 0.0108], ["S", 0.978, 0.6424, 0.1271], ["Mo", 0.1456, 0.1423, 0.0685], ["S", 0.812, 0.809, 0.0107], ["S", 0.8121, 0.8093, 0.1269], ["Mo", 0.3124, 0.4756, 0.0692], ["S", 0.9784, 0.1422, 0.0105], ["S", 0.9796, 0.1417, 0.1264], ["Mo", 0.4788, 0.8092, 0.0692], ["S", 0.1456, 0.4759, 0.0112], ["S", 0.1443, 0.4749, 0.1271], ["Mo", 0.4786, 0.3087, 0.0688], ["S", 0.1457, 0.9752, 0.0107], ["S", 0.1449, 0.976, 0.1271], ["Mo", 0.6453, 0.6425, 0.0688], ["S", 0.3127, 0.3098, 0.0106], ["S", 0.312, 0.3083, 0.127], ["Mo", 0.812, 0.9758, 0.0688], ["S", 0.4783, 0.6425, 0.0109], ["S", 0.4792, 0.6425, 0.1272], ["Mo", 0.6446, 0.142, 0.0689], ["S", 0.312, 0.809, 0.0111], ["S", 0.312, 0.809, 0.1274], ["Mo", 0.8122, 0.476, 0.0684], ["S", 0.4773, 0.1409, 0.0111], ["S", 0.4784, 0.1424, 0.1272], ["Mo", 0.9788, 0.8092, 0.0689], ["S", 0.6452, 0.4758, 0.0106], ["S", 0.6458, 0.4757, 0.1268], ["Mo", 0.9778, 0.3082, 0.0689], ["S", 0.6448, 0.9756, 0.0107], ["S", 0.646, 0.9763, 0.1272], ["O", 0.9361, 0.5048, 0.4365], ["O", 0.8298, 0.7614, 0.7339], ["P", 0.8982, 0.3105, 0.2529], ["P", 0.9096, 0.4527, 0.8488], ["O", 0.9773, 0.7123, 0.5677], ["Al", 0.3162, 0.2062, 0.2965], ["Al", 0.5622, 0.3867, 0.4893], ["O", 0.9931, 0.087, 0.3191], ["O", 0.6563, 0.6032, 0.7915], ["Al", 0.8196, 0.0861, 0.5538], ["O", 0.5377, 0.2622, 0.6805], ["O", 0.787, 0.0864, 0.8502], ["O", 0.0619, 0.4498, 0.5349], ["O", 0.7391, 0.5685, 0.268], ["O", 0.9858, 0.3085, 0.3026], ["Al", 0.8177, 0.6648, 0.3302], ["O", 0.7654, 0.3048, 0.2715], ["P", 0.3821, 0.1985, 0.6678], ["O", 0.321, 0.5477, 0.6803], ["O", 0.7684, 0.7324, 0.6195], ["P", 0.6964, 0.987, 0.8091], ["P", 0.4361, 0.982, 0.8173], ["O", 0.124, 0.3022, 0.3711], ["O", 0.4457, 0.68, 0.7563], ["O", 0.6254, 0.6172, 0.3521], ["O", 0.1635, 0.0401, 0.2735], ["O", 0.3241, 0.2909, 0.6887], ["O", 0.2155, 0.2976, 0.2873], ["P", 0.4121, 0.6902, 0.7033], ["O", 0.6295, 0.9954, 0.3732], ["O", 0.9506, 0.343, 0.8522], ["P", 0.6881, 0.3979, 0.8811], ["P", 0.1999, 0.5873, 0.5282], ["O", 0.7418, 0.9228, 0.5854], ["O", 0.5621, 0.0573, 0.4561], ["O", 0.7615, 0.5068, 0.7294], ["O", 0.7175, 0.5672, 0.5159], ["O", 0.0098, 0.5893, 0.8268], ["P", 0.0954, 0.6089, 0.4316], ["O", 0.9953, 0.4712, 0.2367], ["P", 0.0667, 0.1312, 0.477], ["O", 0.843, 0.4728, 0.9027], ["O", 0.7465, 0.3833, 0.8278], ["O", 0.21, 0.3646, 0.601], ["O", 0.311, 0.1906, 0.363], ["O", 0.7497, 0.4707, 0.6202], ["O", 0.1489, 0.0881, 0.516], ["O", 0.4533, 0.1003, 0.5297], ["Al", 0.1462, 0.7723, 0.5922], ["O", 0.4412, 0.2442, 0.4436], ["O", 0.7592, 0.4742, 0.344], ["O", 0.6676, 0.3043, 0.4957], ["O", 0.4603, 0.3529, 0.8104], ["P", 0.7125, 0.6115, 0.7372], ["P", 0.538, 0.4963, 0.8291], ["P", 0.3568, 0.1311, 0.4059], ["Al", 0.7162, 0.3914, 0.6768], ["O", 0.7127, 0.2495, 0.3986], ["O", 0.1198, 0.7494, 0.6565], ["O", 0.465, 0.573, 0.8475], ["O", 0.4889, 0.2865, 0.2802], ["O", 0.608, 0.8435, 0.832], ["O", 0.6407, 0.6968, 0.4434], ["Al", 0.2329, 0.3693, 0.6674], ["O", 0.0787, 0.5612, 0.7206], ["O", 0.8469, 0.3445, 0.6964], ["O", 0.1664, 0.6649, 0.4857], ["O", 0.5875, 0.0372, 0.7902], ["O", 0.3568, 0.0406, 0.79], ["O", 0.3233, 0.7684, 0.7016], ["O", 0.1647, 0.2901, 0.468], ["Al", 0.5897, 0.6537, 0.6431], ["P", 0.0021, 0.4189, 0.6865], ["Al", 0.3183, 0.1306, 0.5497], ["O", 0.0703, 0.0185, 0.7524], ["O", 0.4632, 0.0252, 0.8721], ["O", 0.3627, 0.8239, 0.8162], ["O", 0.3162, 0.5531, 0.5177], ["Al", 0.6672, 0.3893, 0.2882], ["P", 0.0361, 0.966, 0.3086], ["O", 0.0008, 0.675, 0.3083], ["Al", 0.0446, 0.8924, 0.5385], ["O", 0.0711, 0.3316, 0.6986], ["O", 0.8692, 0.9592, 0.6687], ["O", 0.5951, 0.5758, 0.6996], ["O", 0.2107, 0.9369, 0.5643], ["P", 0.1621, 0.7221, 0.7064], ["O", 0.7814, 0.988, 0.7643], ["O", 0.244, 0.0016, 0.4315], ["Al", 0.7965, 0.6864, 0.4605], ["O", 0.0313, 0.0425, 0.4312], ["Al", 0.2303, 0.4104, 0.4181], ["O", 0.6796, 0.1047, 0.5361], ["Al", 0.2099, 0.9922, 0.7492], ["O", 0.4593, 0.0873, 0.3782], ["Al", 0.0461, 0.3577, 0.5895], ["Al", 0.362, 0.4456, 0.5591], ["O", 0.5391, 0.7725, 0.6699], ["P", 0.0848, 0.2512, 0.3187], ["O", 0.146, 0.8046, 0.7471], ["Al", 0.7961, 0.598, 0.5769], ["Al", 0.053, 0.8774, 0.4171], ["O", 0.4962, 0.5522, 0.5962], ["O", 0.1734, 0.5348, 0.414], ["O", 0.9092, 0.2005, 0.5995], ["P", 0.5751, 0.5798, 0.4045], ["O", 0.8907, 0.206, 0.2176], ["O", 0.124, 0.7388, 0.4045], ["O", 0.0415, 0.4756, 0.6338], ["O", 0.5827, 0.2692, 0.9054], ["O", 0.0903, 0.9313, 0.3543], ["O", 0.3004, 0.0541, 0.6922], ["O", 0.6414, 0.511, 0.8755], ["O", 0.6446, 0.4841, 0.4288], ["O", 0.8969, 0.8401, 0.2941], ["O", 0.9663, 0.8177, 0.481], ["O", 0.9794, 0.952, 0.588], ["O", 0.2392, 0.5767, 0.8322], ["O", 0.4156, 0.4919, 0.4108], ["Al", 0.7723, 0.427, 0.4032], ["O", 0.3567, 0.1878, 0.6121], ["P", 0.592, 0.1452, 0.5053], ["P", 0.8445, 0.8995, 0.6166], ["O", 0.4118, 0.333, 0.5289], ["O", 0.8758, 0.7219, 0.3976], ["Al", 0.9005, 0.9454, 0.7333], ["P", 0.5995, 0.0943, 0.398], ["O", 0.2379, 0.6873, 0.5722], ["O", 0.933, 0.1071, 0.5038], ["Al", 0.429, 0.7026, 0.821], ["H", 0.0513, 0.4786, 0.2076], ["H", 0.0064, 0.6143, 0.2833], ["H", 0.7203, 0.608, 0.2393], ["H", 0.0703, 0.6955, 0.334], ["H", 0.1602, 0.5978, 0.8267], ["H", 0.8556, 0.1932, 0.847], ["H", 0.5097, 0.1262, 0.8839], ["H", 0.1977, 0.4796, 0.8423]]}, "definitions": "The barrier for holes is the channel's valence edge less the insulator's, and that for electrons is the insulator's conduction edge less the channel's. By our own rule, the glass's valence edge passes over one filled level for every 20 anions, which in oxides usually puts it 0.2 to 0.7 eV under the highest, and with nitrogen can put it further. Its conduction edge passes over up to as many empty levels that are spread over fewer than ten atoms.", "run_times": ["r²SCAN and HSE06 on the channel in our DFT code, 2 runs (3 to 12 atoms): 8 to 30 s each on 16 vCPUs (AMD EPYC, Intel Xeon).", "melt, quench and vibrations of the glass with PET-MAD, 6 runs (114 atoms): 1,860 to 2,666 s each on 4 vCPUs (AMD EPYC, Intel Xeon).", "r²SCAN relaxation of the glass in our DFT code, 6 runs (114 atoms): 264 to 468 s each on 16 vCPUs (AMD EPYC, Intel Xeon).", "levels of the glass in our DFT code, once with HSE06 and twice with dielectric-dependent PBE0, 6 runs (114 atoms): 201 to 422 s each on 16 vCPUs (AMD EPYC).", "melt and quench of the film with PET-MAD, 16 runs (138 atoms): 1,365 to 2,712 s each on 4 vCPUs (AMD EPYC, Intel Xeon).", "relaxation of the sheet on the film with PET-MAD and D3, 16 runs (174 atoms): 286 to 828 s each on 4 vCPUs (AMD EPYC, Intel Xeon).", "r²SCAN+rVV10 relaxation of the stack in our DFT code, 16 runs (174 atoms): 56 to 280 s each on 16 vCPUs (AMD EPYC, Intel Xeon)."]}